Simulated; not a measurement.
{"formula": "Na2LaYTe4", "space_group": "P2/m", "property": "refractive index and optical absorption", "method": {"name": "r²SCAN+rVV10 by independent particles, moved to HSE06's gap, without excitons, local fields, phonons or spin–orbit coupling", "program": "dft", "known_error": "In our tests on 54 crystals with direct gaps over 1.2 eV, it missed the refractive index measured below the gap by 3% on average, while Abbe numbers were about a quarter too high, and absorption near the edge was often only half the measured."}, "notes": ["If p, d or f levels of Te form a band edge, spin–orbit coupling mixes them, which can brighten a weak or forbidden transition, though not one that parity forbids, and can shrink the spread between polarisations. r²SCAN+rVV10 misplaces the f levels of La, so the transitions from or to them are unreliable.", "The onsets share the error of HSE06's gap. In our tests on 150 semiconductors to which it gave 1 to 4 eV, HSE06 missed the measured gap by 0.3 eV on average, and was up to about 1 eV too narrow in ionic ones.", "The remaining notes are on the crystal's structure and ground state.", "The gap in r²SCAN+rVV10 is typically 20 to 30% too narrow, by our tests.", "With spin–orbit coupling a gap in r²SCAN+rVV10 is usually too narrow, so it needn't be nearer the real one than the gap without."], "caution": "Some of these results are doubtful; see the notes after them.", "values": {"refractive_index_at_long_wavelengths": 2.6, "electronic_permittivity": 6.74, "refractive_index_at_589_nm": 2.94, "refractive_index_at_589_nm_by_polarisation": {"perpendicular to the ab plane": 2.76, "along b": 3.02, "along a": 3.03}, "birefringence_at_long_wavelengths": 0.153, "birefringence_at_589_nm": 0.268, "abbe_number": null, "onset_of_direct_absorption_at_1_per_μm_eV": 2.71, "onset_above_band_gap_eV": 0.79, "onset_of_direct_absorption_at_10_per_μm_eV": 2.85, "direct_absorption_at_589_nm_per_μm": 0.016, "efficiency_of_an_ideal_solar_cell_0.5_μm_thick_by_direct_absorption_percent": 6.5}, "structure": {"cell": {"a": 7.813, "b": 4.506, "c": 7.863, "beta": 109.3}, "sites": [["Na", "1a", 0, 0, 0], ["Na", "1e", 0.5, 0.5, 0], ["La", "1f", 0, 0.5, 0.5], ["Y", "1g", 0.5, 0, 0.5], ["Te", "2m", 0.258, 0, 0.7433], ["Te", "2n", 0.2638, 0.5, 0.2621]], "relaxed_in": "r²SCAN+rVV10", "starting_structure": "a calculated one from the Alexandria database"}, "ground_state": {"method": "r²SCAN+rVV10", "program": "dft", "energy_above_hull_meV_per_atom": 7, "magnetic_order": "none"}, "notes_on_the_results": {"notes": ["Every transition is moved up by 0.29 eV, which makes the least direct gap 1.93 eV, as in HSE06. That is also its band gap, to within 0.02 eV.", "The transition across r²SCAN+rVV10's least direct gap, at Γ, is weak: its Kane energy 2|p|²/m is 0.01 eV, as a mean over polarisations. That is summed over the 2 transitions within about 0.03 eV of the lowest. The first transition at that point whose mean Kane energy is 1 eV or more lies 0.94 eV higher.", "Direct absorption that is under 1 per μm, but can still matter in a thick piece, begins at the least direct gap of 1.93 eV.", "Some polarisation reaches 1 per μm at 2.68 eV, and at 2.78 eV all of them do, a spread of 0.10 eV. The first polarisation lies along b and the last along c, 90° apart.", "Up to 9 eV, the mean ε₂, smoothed by 0.1 eV, has peaks of 13 at 3.1 eV and 11 at 5.4 eV.", "Light of 589 nm lies above the direct gap, so the index there is the real part of a complex one, which we haven't tested and which can change fast with the wavelength. The mean index rises by 0.4500 from 656 to 486 nm, for an Abbe number of 4.3, which doesn't count, since the crystal absorbs at or near those wavelengths.", "Sunlight (AM1.5G) offers 16.5 mA/cm² above the band gap of 1.92 eV, of which a film 500 nm thick on a mirror, with no reflection at its front, absorbs 4.5. With only the radiative loss of a perfect absorber with that gap, a film's efficiency would be 6.5%.", "Spin–orbit coupling, which is left out, narrows the least direct gap by 0.29 eV, and may move the onsets by as much. The absorption at 589 nm could then be much stronger."]}, "run_times": {"this_property": ["HSE06 single point with band energies (8 atoms, 45 k-points, bands at 6 k-points): 17 s on 16 vCPUs (Intel Xeon).", "r²SCAN+rVV10 single point with independent-particle optics (8 atoms, 54 k-points, 115 bands, k·p interpolation between the k-points): 2.3 min on 4 vCPUs (Intel Xeon).", "r²SCAN+rVV10 single point with independent-particle optics (8 atoms, 54 k-points, 1 k-point for the optics, 34 empty bands): 55 s on 4 vCPUs (Intel Xeon).", "Together these used 17 vCPU-minutes."]}}